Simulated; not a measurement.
{"formula": "Au2InAlTe4", "space_group": "I-4", "property": "orbital make-up of the electronic states", "method": {"name": "r²SCAN+rVV10, with Löwdin's projections of the states", "program": "our DFT code", "known_error": "In our tests on 61 crystals, our DFT code and VASP agreed within 0.05 eV on a centre and 1 point on a share nine times in ten, but another choice of orbitals often changes a share by 10 to 60% of itself, and typically moves a centre by 0.1 eV, or by 0.3 for an early metal's d and 0.7 for a metal's p."}, "notes": ["Our DFT code projects the states on free atoms' orbitals, made orthogonal by Löwdin's method, and our own script averages over energy, so counts and shares are approximate.", "A shell's centre is the mean energy of the middle 80% of its filled states, over all its element's atoms, and its marks are the means around their 10% and 90% points. Its count includes its share of the bonds, so a formally empty shell has one too.", "The shares of the highest filled and the lowest empty state are means over any states that are degenerate with them. Those within 0.3 eV can differ, since a flatter band nearby can outweigh that state.", "The rest of the states lies in shells that aren't named, such as most elements' outer s, or in no orbital, as between the atoms. At the lowest empty state it is so large that the named shells are a poor description. Most metals' empty p shells aren't projected on, so their neighbours' counts and shares take in part of that weight.", "These states are calculated without spin–orbit coupling, which would split Au 5d, In 5p and Te 5p, and could mix or swap the make-up of the band edges.", "The remaining notes are on the crystal's structure and ground state.", "The ground state's two gaps alone don't show whether spin–orbit coupling has inverted the bands.", "Without spin–orbit coupling, a narrow gap in r²SCAN+rVV10 of a compound of Sb, Te, Hg or Tl can be too wide as well as too narrow.", "With spin–orbit coupling a gap in r²SCAN+rVV10 is usually too narrow, unless the bands are inverted, so it needn't be nearer the real one than the gap without."], "caution": "Some of these results are doubtful; see the notes after them.", "values": {"filled_shells": {"Au 5d": {"electrons_per_atom": 9.8, "centre_eV": -3.88, "lower_mark_eV": -5.0, "upper_mark_eV": -1.7}, "In 5s": {"electrons_per_atom": 1.2, "centre_eV": -6.42, "lower_mark_eV": -11.4, "upper_mark_eV": -2.9}, "In 5p": {"electrons_per_atom": 1.7, "centre_eV": null, "lower_mark_eV": null, "upper_mark_eV": -1.5}, "Al 3p": {"electrons_per_atom": 1.8, "centre_eV": null, "lower_mark_eV": null, "upper_mark_eV": -1.7}, "Te 5s": {"electrons_per_atom": 1.7, "centre_eV": -11.88, "lower_mark_eV": -12.5, "upper_mark_eV": -7.6}, "Te 5p": {"electrons_per_atom": 4.4, "centre_eV": -3.36, "lower_mark_eV": -5.9, "upper_mark_eV": -0.9}}, "shares_within_0.3_eV_of_the_valence_band_top_percent": {"Te 5p": 69, "Au 5d": 23, "In 5p": 1, "Al 3p": 1, "Te 5s": 1, "the rest": 4}, "shares_within_0.3_eV_of_the_conduction_band_bottom_percent": {"Te 5s": 23, "In 5s": 19, "Te 5p": 18, "Au 5d": 2, "the rest": 38}, "shares_of_the_highest_filled_state_percent": {"Te 5p": 71, "Au 5d": 23, "In 5p": 1, "Al 3p": 1, "the rest": 4}, "shares_of_the_lowest_empty_state_percent": {"Te 5s": 28, "In 5s": 21, "Te 5p": 7, "the rest": 44}}, "structure": {"cell": {"a": 6.312, "c": 12.503}, "sites": [["Au", "2a", 0, 0, 0], ["Au", "2c", 0, 0.5, 0.25], ["In", "2b", 0, 0, 0.5], ["Al", "2d", 0, 0.5, 0.75], ["Te", "8g", 0.2375, 0.2502, 0.8694]], "relaxed_in": "r²SCAN+rVV10", "starting_structure": "a calculated one from the Open Quantum Materials Database"}, "ground_state": {"method": "r²SCAN+rVV10", "program": "our DFT code", "energy_above_hull_meV_per_atom": 46, "magnetic_order": "none"}, "notes_on_the_results": {"notes": ["Part of In 5p lies far down, among the s bands, which pull its lower mark down to −11.9 eV, and can pull its centre too, which comes out at −4.92 eV, so neither is given as a value.", "Part of Al 3p lies far down, among the s bands, which pull its lower mark down to −11.9 eV, and can pull its centre too, which comes out at −5.40 eV, so neither is given as a value.", "Energies are from the valence-band top, and states are counted down to −12 eV, or −17 for In 5s, In 5p, Al 3p, Te 5s and Te 5p. A shell may have gaps between its marks, so its centre is a mean and needn't be a level. Weight in a distant band can pull a mark far out, and the centre too.", "At the conduction-band bottom the band is so light that few k-points lie near it, so the shares within 0.3 eV of it may be off by 10 points."]}, "run_times": {"this_property": ["Our DFT code, r²SCAN+rVV10 single point with density of states (8 atoms, 5×5×5 k-mesh, 10×10×10 k-mesh for the density of states): 31 s on 16 vCPUs (AMD EPYC)."]}}